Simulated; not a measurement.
{"formula": "Ca(BF4)F", "space_group": "C2/c", "property": "electric field gradients and quadrupole couplings", "method": {"name": "r²SCAN", "program": "dft", "known_error": "In our tests on 74 crystals, 83 quadrupole couplings of various elements lay typically 10% from the measured ones, and within 25% four times in five, though small ones can be far off."}, "notes": ["The gradients are for atoms at rest. Vzz is the tensor's principal value of largest size. A coupling is the size of eQVzz/h, for the isotope's tabulated quadrupole moment Q (Stone, IAEA, INDC(NDS)-0833, 2021). A site's number counts its element's sites in the structure's order.", "The remaining notes are on the crystal's structure and ground state.", "The gap of a halide in r²SCAN is typically 25 to 35% too narrow, by our tests."], "values": {"sites": {"Ca": {"Vzz_1e21_V_per_m2": -7.1, "asymmetry": 0.15, "isotope": "43Ca", "quadrupole_coupling_size_MHz": 7.0, "highest_NQR_line_MHz": 1.5}, "B": {"Vzz_1e21_V_per_m2": -0.113, "asymmetry": 0.71, "Vzz_axis": "at 35° to its shortest bond (to F)", "isotope": "11B", "quadrupole_coupling_size_MHz": 0.111, "highest_NQR_line_MHz": 0.06}, "F1": {"Vzz_1e21_V_per_m2": 1.13, "asymmetry": 0.06}, "F2": {"Vzz_1e21_V_per_m2": 15.4, "asymmetry": 0.07}, "F3": {"Vzz_1e21_V_per_m2": 15.2, "asymmetry": 0.02}}}, "structure": {"cell": {"a": 8.116, "b": 7.538, "c": 7.987, "beta": 118.88}, "sites": [["Ca", "4c", 0.25, 0.25, 0], ["B", "4e", 0, 0.1432, 0.25], ["F", "4e", 0, 0.6657, 0.25], ["F", "8f", 0.0906, 0.249, 0.1761], ["F", "8f", 0.1332, 0.0354, 0.3967]], "relaxed_in": "r²SCAN", "starting_structure": "a calculated one from the Alexandria database"}, "ground_state": {"method": "r²SCAN", "program": "dft", "energy_above_hull_meV_per_atom": 74, "magnetic_order": "none"}, "notes_on_the_results": {"notes": ["By Löwdin's projections, B's p orbital along the axis of Vzz holds 0.51 electrons, and the two across it 0.50 each on average. These counts move charge from anions to cations, so they compare only between sites with like neighbours, and to about 0.03 electron. In our tests an imbalance of under 0.2 electron followed the gradient poorly."]}, "run_times": {"this_property": ["r²SCAN single point with electric field gradients (14 atoms, 180 k-points): 14 s on 4 vCPUs (AMD EPYC).", "r²SCAN single point (14 atoms, 180 k-points): 24 s on 4 vCPUs (AMD EPYC).", "Together these used 2.5 vCPU-minutes."]}}